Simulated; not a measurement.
{"material": "amorphous P₀.₆Hf₀.₄O₁.₉₇N₀.₂₂ on 4H-SiC", "family": "amorphous insulators on GaN and silicon carbide", "design": {"channel": "4H-SiC", "host": "P", "guest": "Hf", "share": 0.4, "nitrogen": 0.1}, "what": "one periodic stack of amorphous P₀.₆Hf₀.₄O₁.₉₇N₀.₂₂ and 4H-SiC(0001), with two interfaces", "formula": "Hf12C120H24N8O69P18Si120", "method": "Quenched from the melt with the learned potential PET-MAD, and partly relaxed in r²SCAN with the channel's inner planes held. The barriers use this stack's line-up, HSE06 edges for the channel, and dielectric-dependent PBE0 edges for the vibrating glass. The channel is two mirrored halves, whose backs are capped with hydrogen and face each other across a gap.", "check_against_measurements": {"summary": "Barriers for holes were compared with 18 photoemission values from three groups, mostly of simple oxides on GaN. A change of insulator within one group's values was 0.63 eV off, against 1.03 eV for predicting no change, but among the metal oxides alone it was hardly better than predicting no change. Barriers for electrons failed the same check (1.6 eV off, no better than no change), and oxynitrides, the interface's own dipole and the other properties are unchecked.", "properties": {"barrier for holes": {"bar": "missed, with an error in a change of 0.63 eV, where 0.5 was allowed and predicting no change gives 1.03", "least_change_taken_as_resolved": "0.65 eV"}}, "failed": {"barrier for electrons": "an error in a change of 1.63 eV, against a bar of 0.50 and 1.60 for predicting no change"}}, "known_limit": "Against 12 measured cases on GaN and SiC, ten of this method's conduction edges were within about 0.8 eV, as often high as low. MgO's was about 3 eV too low, and that of an oxide of Al and Ti 1.5 eV too high. So a change in the barrier for electrons between insulators was no better than predicting none.", "caveats": ["By our own rule, a cell is partly crystallised if its cations' strongest Bragg peak is over half a perfect crystal's. Glassy ones have 0.15 to 0.4 of it, and some lie between.", "The hybrid's gaps of these glasses can miss those of real films by about 2 eV either way. Silica's is 9.9 eV against a measured 8.9 (Afanas'ev and Stesmans, 2000), and MgO's barriers on GaN are 2.3 eV for holes and 0.1 for electrons, against a measured 1.2 and 2.8 (Supardan and colleagues, 2019)."], "quench_ps": 13.8, "partly_crystallised": false, "strongest_bragg_peak_of_the_cations": 0.256, "barriers_ev": {"electrons": 2.664, "holes": 1.849}, "r2scan_gap_at_one_k_point_ev": 2.027, "largest_force_left_ev_angstrom": 0.082, "structure_from_learned_potential": {"lattice_angstrom": [[9.228, 5.328, 0.0], [-9.228, 5.328, 0.0], [0.0, 0.0, 44.699]], "sites_fractional": [["Si", 0.9993, 0.5012, 0.6119], ["Si", 0.1642, 0.8244, 0.6149], ["Si", 0.01, 0.0124, 0.6146], ["Si", 0.1694, 0.3341, 0.6133], ["Si", 0.3376, 0.668, 0.6127], ["Si", 0.3397, 0.1694, 0.612], ["Si", 0.5008, 0.4975, 0.6152], ["Si", 0.6688, 0.8408, 0.6137], ["Si", 0.5042, 0.0015, 0.6122], ["Si", 0.6658, 0.3338, 0.6109], ["Si", 0.832, 0.6725, 0.615], ["Si", 0.8286, 0.1653, 0.6112], ["C", 0.1685, 0.6651, 0.5987], ["C", 0.3316, 0.9957, 0.601], ["C", 0.1732, 0.1709, 0.5985], ["C", 0.3353, 0.5003, 0.5998], ["C", 0.5018, 0.8349, 0.5983], ["C", 0.5015, 0.3352, 0.5973], ["C", 0.665, 0.6699, 0.6008], ["C", 0.8387, 0.0024, 0.5991], ["C", 0.6659, 0.1686, 0.597], ["C", 0.8333, 0.5043, 0.5994], ["C", 0.0032, 0.8381, 0.6015], ["C", 0.9997, 0.3331, 0.5998], ["Si", 0.1672, 0.6667, 0.5566], ["Si", 0.3325, 0.9986, 0.5573], ["Si", 0.1679, 0.1675, 0.5566], ["Si", 0.334, 0.4998, 0.5572], ["Si", 0.5003, 0.8333, 0.5565], ["Si", 0.5, 0.334, 0.5561], ["Si", 0.666, 0.6671, 0.5577], ["Si", 0.8345, 0.9999, 0.5568], ["Si", 0.6662, 0.1669, 0.5557], ["Si", 0.833, 0.5012, 0.5568], ["Si", 0.0005, 0.8345, 0.5578], ["Si", 0.0, 0.3333, 0.5569], ["C", 0.1667, 0.5, 0.5428], ["C", 0.3333, 0.8333, 0.5428], ["C", 0.1667, 1.0, 0.5428], ["C", 0.3333, 0.3333, 0.5428], ["C", 0.5, 0.6667, 0.5428], ["C", 0.5, 0.1667, 0.5428], ["C", 0.6667, 0.5, 0.5428], ["C", 0.8333, 0.8333, 0.5428], ["C", 0.6667, 1.0, 0.5428], ["C", 0.8333, 0.3333, 0.5428], ["C", 0.0, 0.6667, 0.5428], ["C", 0.0, 0.1667, 0.5428], ["Si", 0.1667, 0.5, 0.5004], ["Si", 0.3333, 0.8333, 0.5004], ["Si", 0.1667, 1.0, 0.5004], ["Si", 0.3333, 0.3333, 0.5004], ["Si", 0.5, 0.6667, 0.5004], ["Si", 0.5, 0.1667, 0.5004], ["Si", 0.6667, 0.5, 0.5004], ["Si", 0.8333, 0.8333, 0.5004], ["Si", 0.6667, 1.0, 0.5004], ["Si", 0.8333, 0.3333, 0.5004], ["Si", 0.0, 0.6667, 0.5004], ["Si", 0.0, 0.1667, 0.5004], ["C", 0.1667, 0.6667, 0.4863], ["C", 0.3333, 0.0, 0.4863], ["C", 0.1667, 0.1667, 0.4863], ["C", 0.3333, 0.5, 0.4863], ["C", 0.5, 0.8333, 0.4863], ["C", 0.5, 0.3333, 0.4863], ["C", 0.6667, 0.6667, 0.4863], ["C", 0.8333, 0.0, 0.4863], ["C", 0.6667, 0.1667, 0.4863], ["C", 0.8333, 0.5, 0.4863], ["C", 0.0, 0.8333, 0.4863], ["C", 0.0, 0.3333, 0.4863], ["Si", 0.1667, 0.6667, 0.4441], ["Si", 0.3333, 0.0, 0.4441], ["Si", 0.1667, 0.1667, 0.4441], ["Si", 0.3333, 0.5, 0.4441], ["Si", 0.5, 0.8333, 0.4441], ["Si", 0.5, 0.3333, 0.4441], ["Si", 0.6667, 0.6667, 0.4441], ["Si", 0.8333, 0.0, 0.4441], ["Si", 0.6667, 0.1667, 0.4441], ["Si", 0.8333, 0.5, 0.4441], ["Si", 0.0, 0.8333, 0.4441], ["Si", 0.0, 0.3333, 0.4441], ["C", 1.0, 0.5, 0.4301], ["C", 0.1667, 0.8333, 0.4301], ["C", 0.0, 0.0, 0.4301], ["C", 0.1667, 0.3333, 0.4301], ["C", 0.3333, 0.6667, 0.4301], ["C", 0.3333, 0.1667, 0.4301], ["C", 0.5, 0.5, 0.4301], ["C", 0.6667, 0.8333, 0.4301], ["C", 0.5, 1.0, 0.4301], ["C", 0.6667, 0.3333, 0.4301], ["C", 0.8333, 0.6667, 0.4301], ["C", 0.8333, 0.1667, 0.4301], ["Si", 1.0, 0.5, 0.3878], ["Si", 0.1667, 0.8333, 0.3878], ["Si", 0.0, 0.0, 0.3878], ["Si", 0.1667, 0.3333, 0.3878], ["Si", 0.3333, 0.6667, 0.3878], ["Si", 0.3333, 0.1667, 0.3878], ["Si", 0.5, 0.5, 0.3878], ["Si", 0.6667, 0.8333, 0.3878], ["Si", 0.5, 1.0, 0.3878], ["Si", 0.6667, 0.3333, 0.3878], ["Si", 0.8333, 0.6667, 0.3878], ["Si", 0.8333, 0.1667, 0.3878], ["C", 0.1667, 0.6667, 0.3737], ["C", 0.3333, 0.0, 0.3737], ["C", 0.1667, 0.1667, 0.3737], ["C", 0.3333, 0.5, 0.3737], ["C", 0.5, 0.8333, 0.3737], ["C", 0.5, 0.3333, 0.3737], ["C", 0.6667, 0.6667, 0.3737], ["C", 0.8333, 0.0, 0.3737], ["C", 0.6667, 0.1667, 0.3737], ["C", 0.8333, 0.5, 0.3737], ["C", 0.0, 0.8333, 0.3737], ["C", 0.0, 0.3333, 0.3737], ["H", 0.1667, 0.6667, 0.3497], ["H", 0.3333, 0.0, 0.3497], ["H", 0.1667, 0.1667, 0.3497], ["H", 0.3333, 0.5, 0.3497], ["H", 0.5, 0.8333, 0.3497], ["H", 0.5, 0.3333, 0.3497], ["H", 0.6667, 0.6667, 0.3497], ["H", 0.8333, 0.0, 0.3497], ["H", 0.6667, 0.1667, 0.3497], ["H", 0.8333, 0.5, 0.3497], ["H", 0.0, 0.8333, 0.3497], ["H", 0.0, 0.3333, 0.3497], ["Si", 0.9983, 0.505, 0.9999], ["Si", 0.1649, 0.833, 0.9989], ["Si", 0.0027, 0.0032, 0.0007], ["Si", 0.1658, 0.3335, 0.9992], ["Si", 0.3315, 0.6665, 0.9984], ["Si", 0.331, 0.171, 0.0008], ["Si", 0.5012, 0.5042, 0.0008], ["Si", 0.6682, 0.8378, 0.0022], ["Si", 0.4969, 0.0026, 0.9987], ["Si", 0.6614, 0.3309, 0.0001], ["Si", 0.8312, 0.668, 0.0074], ["Si", 0.8343, 0.1724, 0.999], ["C", 0.167, 0.6685, 0.0136], ["C", 0.3302, 0.0007, 0.0136], ["C", 0.1651, 0.1691, 0.0153], ["C", 0.333, 0.5011, 0.0132], ["C", 0.4985, 0.835, 0.0129], ["C", 0.4999, 0.3375, 0.0145], ["C", 0.6657, 0.6697, 0.0157], ["C", 0.8348, 0.0054, 0.0134], ["C", 0.6665, 0.1669, 0.0137], ["C", 0.829, 0.4993, 0.0145], ["C", 0.9991, 0.8339, 0.0145], ["C", 0.9998, 0.3374, 0.0129], ["Si", 0.1675, 0.6671, 0.056], ["Si", 0.3328, 0.9997, 0.0559], ["Si", 0.1666, 0.1675, 0.0567], ["Si", 0.3328, 0.4997, 0.056], ["Si", 0.4991, 0.8338, 0.0559], ["Si", 0.4996, 0.3338, 0.0565], ["Si", 0.666, 0.6668, 0.0579], ["Si", 0.8338, 0.0021, 0.0563], ["Si", 0.6665, 0.1662, 0.0561], ["Si", 0.8324, 0.4993, 0.0572], ["Si", 0.0007, 0.834, 0.0572], ["Si", 0.0001, 0.3339, 0.0558], ["C", 0.1667, 0.5, 0.0703], ["C", 0.3333, 0.8333, 0.0703], ["C", 0.1667, 1.0, 0.0703], ["C", 0.3333, 0.3333, 0.0703], ["C", 0.5, 0.6667, 0.0703], ["C", 0.5, 0.1667, 0.0703], ["C", 0.6667, 0.5, 0.0703], ["C", 0.8333, 0.8333, 0.0703], ["C", 0.6667, 1.0, 0.0703], ["C", 0.8333, 0.3333, 0.0703], ["C", 0.0, 0.6667, 0.0703], ["C", 0.0, 0.1667, 0.0703], ["Si", 0.1667, 0.5, 0.1127], ["Si", 0.3333, 0.8333, 0.1127], ["Si", 0.1667, 1.0, 0.1127], ["Si", 0.3333, 0.3333, 0.1127], ["Si", 0.5, 0.6667, 0.1127], ["Si", 0.5, 0.1667, 0.1127], ["Si", 0.6667, 0.5, 0.1127], ["Si", 0.8333, 0.8333, 0.1127], ["Si", 0.6667, 1.0, 0.1127], ["Si", 0.8333, 0.3333, 0.1127], ["Si", 0.0, 0.6667, 0.1127], ["Si", 0.0, 0.1667, 0.1127], ["C", 0.1667, 0.6667, 0.1268], ["C", 0.3333, 0.0, 0.1268], ["C", 0.1667, 0.1667, 0.1268], ["C", 0.3333, 0.5, 0.1268], ["C", 0.5, 0.8333, 0.1268], ["C", 0.5, 0.3333, 0.1268], ["C", 0.6667, 0.6667, 0.1268], ["C", 0.8333, 0.0, 0.1268], ["C", 0.6667, 0.1667, 0.1268], ["C", 0.8333, 0.5, 0.1268], ["C", 0.0, 0.8333, 0.1268], ["C", 0.0, 0.3333, 0.1268], ["Si", 0.1667, 0.6667, 0.169], ["Si", 0.3333, 0.0, 0.169], ["Si", 0.1667, 0.1667, 0.169], ["Si", 0.3333, 0.5, 0.169], ["Si", 0.5, 0.8333, 0.169], ["Si", 0.5, 0.3333, 0.169], ["Si", 0.6667, 0.6667, 0.169], ["Si", 0.8333, 0.0, 0.169], ["Si", 0.6667, 0.1667, 0.169], ["Si", 0.8333, 0.5, 0.169], ["Si", 0.0, 0.8333, 0.169], ["Si", 0.0, 0.3333, 0.169], ["C", 1.0, 0.5, 0.1829], ["C", 0.1667, 0.8333, 0.1829], ["C", 0.0, 0.0, 0.1829], ["C", 0.1667, 0.3333, 0.1829], ["C", 0.3333, 0.6667, 0.1829], ["C", 0.3333, 0.1667, 0.1829], ["C", 0.5, 0.5, 0.1829], ["C", 0.6667, 0.8333, 0.1829], ["C", 0.5, 1.0, 0.1829], ["C", 0.6667, 0.3333, 0.1829], ["C", 0.8333, 0.6667, 0.1829], ["C", 0.8333, 0.1667, 0.1829], ["Si", 1.0, 0.5, 0.2253], ["Si", 0.1667, 0.8333, 0.2253], ["Si", 0.0, 0.0, 0.2253], ["Si", 0.1667, 0.3333, 0.2253], ["Si", 0.3333, 0.6667, 0.2253], ["Si", 0.3333, 0.1667, 0.2253], ["Si", 0.5, 0.5, 0.2253], ["Si", 0.6667, 0.8333, 0.2253], ["Si", 0.5, 1.0, 0.2253], ["Si", 0.6667, 0.3333, 0.2253], ["Si", 0.8333, 0.6667, 0.2253], ["Si", 0.8333, 0.1667, 0.2253], ["C", 0.1667, 0.6667, 0.2394], ["C", 0.3333, 0.0, 0.2394], ["C", 0.1667, 0.1667, 0.2394], ["C", 0.3333, 0.5, 0.2394], ["C", 0.5, 0.8333, 0.2394], ["C", 0.5, 0.3333, 0.2394], ["C", 0.6667, 0.6667, 0.2394], ["C", 0.8333, 0.0, 0.2394], ["C", 0.6667, 0.1667, 0.2394], ["C", 0.8333, 0.5, 0.2394], ["C", 0.0, 0.8333, 0.2394], ["C", 0.0, 0.3333, 0.2394], ["H", 0.1667, 0.6667, 0.2634], ["H", 0.3333, 0.0, 0.2634], ["H", 0.1667, 0.1667, 0.2634], ["H", 0.3333, 0.5, 0.2634], ["H", 0.5, 0.8333, 0.2634], ["H", 0.5, 0.3333, 0.2634], ["H", 0.6667, 0.6667, 0.2634], ["H", 0.8333, 0.0, 0.2634], ["H", 0.6667, 0.1667, 0.2634], ["H", 0.8333, 0.5, 0.2634], ["H", 0.0, 0.8333, 0.2634], ["H", 0.0, 0.3333, 0.2634], ["O", 0.1487, 0.7819, 0.6515], ["P", 0.677, 0.4366, 0.8914], ["P", 0.298, 0.3797, 0.8726], ["O", 0.6475, 0.3158, 0.9643], ["P", 0.1598, 0.9457, 0.886], ["O", 0.6695, 0.8751, 0.65], ["O", 0.5557, 0.584, 0.7523], ["O", 0.6984, 0.5869, 0.8834], ["N", 0.9029, 0.4375, 0.7787], ["P", 0.8597, 0.1694, 0.927], ["N", 0.9551, 0.642, 0.6945], ["O", 0.5761, 0.0076, 0.8517], ["O", 0.8276, 0.6844, 0.6507], ["O", 0.2363, 0.2891, 0.9006], ["O", 0.9649, 0.4394, 0.8609], ["P", 0.8646, 0.7223, 0.6867], ["O", 0.4088, 0.359, 0.8563], ["P", 0.6675, 0.0137, 0.6647], ["O", 0.7085, 0.0965, 0.9128], ["O", 0.6755, 0.0284, 0.6966], ["N", 0.5012, 0.4666, 0.6526], ["Hf", 0.3166, 0.6381, 0.9179], ["O", 0.7618, 0.5574, 0.8273], ["Hf", 0.9868, 0.6652, 0.9357], ["O", 0.7939, 0.1463, 0.6467], ["O", 0.5136, 0.3177, 0.6951], ["O", 0.6772, 0.8227, 0.9655], ["O", 0.5813, 0.7012, 0.9186], ["O", 0.1063, 0.102, 0.7491], ["Hf", 0.5528, 0.3472, 0.8226], ["O", 0.4921, 0.0155, 0.9625], ["P", 0.817, 0.9555, 0.8283], ["O", 0.9584, 0.1871, 0.6877], ["O", 0.6787, 0.1579, 0.7697], ["O", 0.1684, 0.1554, 0.8139], ["O", 0.9029, 0.8849, 0.8165], ["Hf", 0.4814, 0.1735, 0.9395], ["O", 0.1765, 0.868, 0.7876], ["O", 0.3702, 0.1828, 0.6487], ["O", 0.1098, 0.3375, 0.7349], ["O", 0.941, 0.0922, 0.92], ["P", 0.647, 0.6846, 0.947], ["Hf", 0.8476, 0.7374, 0.8544], ["N", 0.3518, 0.3502, 0.7416], ["P", 0.4168, 0.4714, 0.7682], ["O", 0.953, 0.3202, 0.9112], ["Hf", 0.942, 0.5348, 0.8226], ["P", 0.237, 0.7654, 0.7835], ["O", 0.7167, 0.9671, 0.806], ["O", 0.3485, 0.6672, 0.6489], ["O", 0.1613, 0.3212, 0.9628], ["O", 0.3983, 0.8521, 0.7922], ["P", 0.5076, 0.3252, 0.6616], ["O", 0.2026, 0.6896, 0.7534], ["P", 0.1819, 0.2391, 0.733], ["Hf", 0.5664, 0.038, 0.8083], ["N", 0.1075, 0.5939, 0.9088], ["P", 0.7384, 0.3128, 0.7812], ["O", 0.9946, 0.5105, 0.6485], ["Hf", 0.1562, 0.1605, 0.9379], ["Hf", 0.6147, 0.9216, 0.8846], ["O", 0.2451, 0.0427, 0.9128], ["P", 0.3402, 0.6877, 0.6841], ["O", 0.0167, 0.0023, 0.9651], ["O", 0.3163, 0.5316, 0.7751], ["O", 0.6435, 0.3222, 0.6477], ["O", 0.0226, 0.8073, 0.8985], ["O", 0.841, 0.1839, 0.961], ["N", 0.7465, 0.8685, 0.8588], ["O", 0.6279, 0.3638, 0.7777], ["O", 0.9335, 0.877, 0.6926], ["N", 0.8336, 0.4789, 0.9065], ["O", 0.7172, 0.2779, 0.8171], ["P", 0.9663, 0.4613, 0.8949], ["O", 0.975, 0.517, 0.9647], ["O", 0.4221, 0.8282, 0.9025], ["O", 0.7143, 0.6309, 0.7011], ["O", 0.1668, 0.3234, 0.6499], ["O", 0.5286, 0.0058, 0.6484], ["O", 0.2641, 0.9296, 0.8651], ["O", 0.0659, 0.3179, 0.7996], ["O", 0.1366, 0.814, 0.963], ["P", 0.0879, 0.232, 0.8231], ["N", 0.3336, 0.1867, 0.9632], ["O", 0.4004, 0.8355, 0.6941], ["O", 0.1636, 0.335, 0.8504], ["O", 0.5287, 0.5443, 0.9639], ["O", 0.553, 0.3568, 0.9136], ["O", 0.0254, 0.7422, 0.8375], ["O", 0.0439, 0.0576, 0.6505], ["O", 0.3423, 0.5347, 0.8813], ["O", 0.3292, 0.6595, 0.9621], ["O", 0.1545, 0.6309, 0.8054], ["Hf", 0.1082, 0.4702, 0.7652], ["O", 0.1669, 0.6016, 0.6886], ["O", 0.416, 0.118, 0.8177], ["P", 0.0793, 0.1903, 0.6727], ["P", 0.0606, 0.639, 0.672], ["O", 0.935, 0.1223, 0.8368], ["O", 0.2025, 0.2189, 0.6965], ["O", 0.385, 0.5867, 0.6983], ["O", 0.4444, 0.4243, 0.7988], ["Hf", 0.5094, 0.5026, 0.709], ["Hf", 0.1938, 0.9823, 0.8248], ["O", 0.0889, 0.0067, 0.8647], ["O", 0.7891, 0.677, 0.9485], ["O", 0.6432, 0.338, 0.8647]]}, "structure_after_r2scan": {"lattice_angstrom": [[9.228, 5.328, 0.0], [-9.228, 5.328, 0.0], [0.0, 0.0, 44.699]], "sites_fractional": [["Si", 0.999, 0.5005, 0.6119], ["Si", 0.1643, 0.8242, 0.6146], ["Si", 0.0084, 0.0104, 0.6143], ["Si", 0.1688, 0.3328, 0.6133], ["Si", 0.3373, 0.6669, 0.6127], ["Si", 0.3386, 0.1678, 0.6117], ["Si", 0.5003, 0.4962, 0.6152], ["Si", 0.6682, 0.8392, 0.6135], ["Si", 0.5037, 0.0005, 0.6123], ["Si", 0.6657, 0.3325, 0.6107], ["Si", 0.8321, 0.6716, 0.615], ["Si", 0.8285, 0.1643, 0.6112], ["C", 0.1684, 0.6644, 0.5987], ["C", 0.3315, 0.995, 0.6009], ["C", 0.1724, 0.1697, 0.5985], ["C", 0.3347, 0.4994, 0.5999], ["C", 0.501, 0.8337, 0.5983], ["C", 0.5011, 0.334, 0.5972], ["C", 0.665, 0.6687, 0.6009], ["C", 0.8378, 0.0013, 0.599], ["C", 0.6658, 0.1676, 0.597], ["C", 0.8331, 0.5034, 0.5994], ["C", 0.0029, 0.837, 0.6013], ["C", 0.9995, 0.3325, 0.6], ["Si", 0.1672, 0.6665, 0.5567], ["Si", 0.3325, 0.9983, 0.5573], ["Si", 0.1678, 0.1673, 0.5566], ["Si", 0.3339, 0.4995, 0.5573], ["Si", 0.5002, 0.8331, 0.5566], ["Si", 0.4999, 0.3338, 0.5561], ["Si", 0.6659, 0.6669, 0.5577], ["Si", 0.8343, 0.9996, 0.5569], ["Si", 0.6661, 0.1667, 0.5559], ["Si", 0.8329, 0.5009, 0.5569], ["Si", 0.0005, 0.8343, 0.5578], ["Si", 0.9999, 0.3331, 0.557], ["C", 0.1667, 0.5, 0.5428], ["C", 0.3333, 0.8333, 0.5428], ["C", 0.1667, 1.0, 0.5428], ["C", 0.3333, 0.3333, 0.5428], ["C", 0.5, 0.6667, 0.5428], ["C", 0.5, 0.1667, 0.5428], ["C", 0.6667, 0.5, 0.5428], ["C", 0.8333, 0.8333, 0.5428], ["C", 0.6667, 1.0, 0.5428], ["C", 0.8333, 0.3333, 0.5428], ["C", 0.0, 0.6667, 0.5428], ["C", 0.0, 0.1667, 0.5428], ["Si", 0.1667, 0.5, 0.5004], ["Si", 0.3333, 0.8333, 0.5004], ["Si", 0.1667, 1.0, 0.5004], ["Si", 0.3333, 0.3333, 0.5004], ["Si", 0.5, 0.6667, 0.5004], ["Si", 0.5, 0.1667, 0.5004], ["Si", 0.6667, 0.5, 0.5004], ["Si", 0.8333, 0.8333, 0.5004], ["Si", 0.6667, 1.0, 0.5004], ["Si", 0.8333, 0.3333, 0.5004], ["Si", 0.0, 0.6667, 0.5004], ["Si", 0.0, 0.1667, 0.5004], ["C", 0.1667, 0.6667, 0.4863], ["C", 0.3333, 0.0, 0.4863], ["C", 0.1667, 0.1667, 0.4863], ["C", 0.3333, 0.5, 0.4863], ["C", 0.5, 0.8333, 0.4863], ["C", 0.5, 0.3333, 0.4863], ["C", 0.6667, 0.6667, 0.4863], ["C", 0.8333, 0.0, 0.4863], ["C", 0.6667, 0.1667, 0.4863], ["C", 0.8333, 0.5, 0.4863], ["C", 0.0, 0.8333, 0.4863], ["C", 0.0, 0.3333, 0.4863], ["Si", 0.1667, 0.6667, 0.4441], ["Si", 0.3333, 0.0, 0.4441], ["Si", 0.1667, 0.1667, 0.4441], ["Si", 0.3333, 0.5, 0.4441], ["Si", 0.5, 0.8333, 0.4441], ["Si", 0.5, 0.3333, 0.4441], ["Si", 0.6667, 0.6667, 0.4441], ["Si", 0.8333, 0.0, 0.4441], ["Si", 0.6667, 0.1667, 0.4441], ["Si", 0.8333, 0.5, 0.4441], ["Si", 0.0, 0.8333, 0.4441], ["Si", 0.0, 0.3333, 0.4441], ["C", 1.0, 0.5, 0.4301], ["C", 0.1667, 0.8333, 0.4301], ["C", 0.0, 0.0, 0.4301], ["C", 0.1667, 0.3333, 0.4301], ["C", 0.3333, 0.6667, 0.4301], ["C", 0.3333, 0.1667, 0.4301], ["C", 0.5, 0.5, 0.4301], ["C", 0.6667, 0.8333, 0.4301], ["C", 0.5, 1.0, 0.4301], ["C", 0.6667, 0.3333, 0.4301], ["C", 0.8333, 0.6667, 0.4301], ["C", 0.8333, 0.1667, 0.4301], ["Si", 1.0, 0.5, 0.3878], ["Si", 0.1667, 0.8333, 0.3878], ["Si", 0.0, 0.0, 0.3878], ["Si", 0.1667, 0.3333, 0.3878], ["Si", 0.3333, 0.6667, 0.3878], ["Si", 0.3333, 0.1667, 0.3878], ["Si", 0.5, 0.5, 0.3878], ["Si", 0.6667, 0.8333, 0.3878], ["Si", 0.5, 1.0, 0.3878], ["Si", 0.6667, 0.3333, 0.3878], ["Si", 0.8333, 0.6667, 0.3878], ["Si", 0.8333, 0.1667, 0.3878], ["C", 0.1667, 0.6667, 0.3737], ["C", 0.3333, 0.0, 0.3737], ["C", 0.1667, 0.1667, 0.3737], ["C", 0.3333, 0.5, 0.3737], ["C", 0.5, 0.8333, 0.3737], ["C", 0.5, 0.3333, 0.3737], ["C", 0.6667, 0.6667, 0.3737], ["C", 0.8333, 0.0, 0.3737], ["C", 0.6667, 0.1667, 0.3737], ["C", 0.8333, 0.5, 0.3737], ["C", 0.0, 0.8333, 0.3737], ["C", 0.0, 0.3333, 0.3737], ["H", 0.1667, 0.6667, 0.3497], ["H", 0.3333, 0.0, 0.3497], ["H", 0.1667, 0.1667, 0.3497], ["H", 0.3333, 0.5, 0.3497], ["H", 0.5, 0.8333, 0.3497], ["H", 0.5, 0.3333, 0.3497], ["H", 0.6667, 0.6667, 0.3497], ["H", 0.8333, 0.0, 0.3497], ["H", 0.6667, 0.1667, 0.3497], ["H", 0.8333, 0.5, 0.3497], ["H", 0.0, 0.8333, 0.3497], ["H", 0.0, 0.3333, 0.3497], ["Si", 0.9972, 0.5009, 0.0001], ["Si", 0.1631, 0.8298, 0.9991], ["Si", 0.002, 0.9985, 0.0008], ["Si", 0.1656, 0.3301, 0.9986], ["Si", 0.3312, 0.6634, 0.9982], ["Si", 0.3314, 0.168, 0.0003], ["Si", 0.5013, 0.5019, 0.0017], ["Si", 0.6667, 0.8343, 0.003], ["Si", 0.4971, 0.0, 0.9987], ["Si", 0.6632, 0.3298, 0.0003], ["Si", 0.8287, 0.6663, 0.0019], ["Si", 0.834, 0.1687, 0.9988], ["C", 0.1669, 0.6657, 0.0136], ["C", 0.3301, 0.9982, 0.0134], ["C", 0.1653, 0.1666, 0.0149], ["C", 0.3321, 0.4982, 0.0131], ["C", 0.4975, 0.8326, 0.013], ["C", 0.4998, 0.3347, 0.0145], ["C", 0.666, 0.6673, 0.0161], ["C", 0.8344, 0.0026, 0.0135], ["C", 0.667, 0.1647, 0.0136], ["C", 0.8292, 0.4993, 0.0139], ["C", 0.9971, 0.8298, 0.0143], ["C", 0.9996, 0.3338, 0.0127], ["Si", 0.1672, 0.6667, 0.0559], ["Si", 0.3324, 0.9992, 0.0558], ["Si", 0.1667, 0.1669, 0.0565], ["Si", 0.3325, 0.4991, 0.0559], ["Si", 0.4987, 0.8333, 0.0559], ["Si", 0.4997, 0.3335, 0.0565], ["Si", 0.6667, 0.6663, 0.0575], ["Si", 0.8339, 0.0015, 0.0563], ["Si", 0.6669, 0.166, 0.0559], ["Si", 0.8324, 0.4999, 0.0564], ["Si", 0.9997, 0.8325, 0.0565], ["Si", 1.0, 0.3331, 0.0557], ["C", 0.1667, 0.5, 0.0703], ["C", 0.3333, 0.8333, 0.0703], ["C", 0.1667, 1.0, 0.0703], ["C", 0.3333, 0.3333, 0.0703], ["C", 0.5, 0.6667, 0.0703], ["C", 0.5, 0.1667, 0.0703], ["C", 0.6667, 0.5, 0.0703], ["C", 0.8333, 0.8333, 0.0703], ["C", 0.6667, 1.0, 0.0703], ["C", 0.8333, 0.3333, 0.0703], ["C", 0.0, 0.6667, 0.0703], ["C", 0.0, 0.1667, 0.0703], ["Si", 0.1667, 0.5, 0.1127], ["Si", 0.3333, 0.8333, 0.1127], ["Si", 0.1667, 1.0, 0.1127], ["Si", 0.3333, 0.3333, 0.1127], ["Si", 0.5, 0.6667, 0.1127], ["Si", 0.5, 0.1667, 0.1127], ["Si", 0.6667, 0.5, 0.1127], ["Si", 0.8333, 0.8333, 0.1127], ["Si", 0.6667, 1.0, 0.1127], ["Si", 0.8333, 0.3333, 0.1127], ["Si", 0.0, 0.6667, 0.1127], ["Si", 0.0, 0.1667, 0.1127], ["C", 0.1667, 0.6667, 0.1268], ["C", 0.3333, 0.0, 0.1268], ["C", 0.1667, 0.1667, 0.1268], ["C", 0.3333, 0.5, 0.1268], ["C", 0.5, 0.8333, 0.1268], ["C", 0.5, 0.3333, 0.1268], ["C", 0.6667, 0.6667, 0.1268], ["C", 0.8333, 0.0, 0.1268], ["C", 0.6667, 0.1667, 0.1268], ["C", 0.8333, 0.5, 0.1268], ["C", 0.0, 0.8333, 0.1268], ["C", 0.0, 0.3333, 0.1268], ["Si", 0.1667, 0.6667, 0.169], ["Si", 0.3333, 0.0, 0.169], ["Si", 0.1667, 0.1667, 0.169], ["Si", 0.3333, 0.5, 0.169], ["Si", 0.5, 0.8333, 0.169], ["Si", 0.5, 0.3333, 0.169], ["Si", 0.6667, 0.6667, 0.169], ["Si", 0.8333, 0.0, 0.169], ["Si", 0.6667, 0.1667, 0.169], ["Si", 0.8333, 0.5, 0.169], ["Si", 0.0, 0.8333, 0.169], ["Si", 0.0, 0.3333, 0.169], ["C", 1.0, 0.5, 0.1829], ["C", 0.1667, 0.8333, 0.1829], ["C", 0.0, 0.0, 0.1829], ["C", 0.1667, 0.3333, 0.1829], ["C", 0.3333, 0.6667, 0.1829], ["C", 0.3333, 0.1667, 0.1829], ["C", 0.5, 0.5, 0.1829], ["C", 0.6667, 0.8333, 0.1829], ["C", 0.5, 1.0, 0.1829], ["C", 0.6667, 0.3333, 0.1829], ["C", 0.8333, 0.6667, 0.1829], ["C", 0.8333, 0.1667, 0.1829], ["Si", 1.0, 0.5, 0.2253], ["Si", 0.1667, 0.8333, 0.2253], ["Si", 0.0, 0.0, 0.2253], ["Si", 0.1667, 0.3333, 0.2253], ["Si", 0.3333, 0.6667, 0.2253], ["Si", 0.3333, 0.1667, 0.2253], ["Si", 0.5, 0.5, 0.2253], ["Si", 0.6667, 0.8333, 0.2253], ["Si", 0.5, 1.0, 0.2253], ["Si", 0.6667, 0.3333, 0.2253], ["Si", 0.8333, 0.6667, 0.2253], ["Si", 0.8333, 0.1667, 0.2253], ["C", 0.1667, 0.6667, 0.2394], ["C", 0.3333, 0.0, 0.2394], ["C", 0.1667, 0.1667, 0.2394], ["C", 0.3333, 0.5, 0.2394], ["C", 0.5, 0.8333, 0.2394], ["C", 0.5, 0.3333, 0.2394], ["C", 0.6667, 0.6667, 0.2394], ["C", 0.8333, 0.0, 0.2394], ["C", 0.6667, 0.1667, 0.2394], ["C", 0.8333, 0.5, 0.2394], ["C", 0.0, 0.8333, 0.2394], ["C", 0.0, 0.3333, 0.2394], ["H", 0.1667, 0.6667, 0.2634], ["H", 0.3333, 0.0, 0.2634], ["H", 0.1667, 0.1667, 0.2634], ["H", 0.3333, 0.5, 0.2634], ["H", 0.5, 0.8333, 0.2634], ["H", 0.5, 0.3333, 0.2634], ["H", 0.6667, 0.6667, 0.2634], ["H", 0.8333, 0.0, 0.2634], ["H", 0.6667, 0.1667, 0.2634], ["H", 0.8333, 0.5, 0.2634], ["H", 0.0, 0.8333, 0.2634], ["H", 0.0, 0.3333, 0.2634], ["O", 0.1508, 0.7826, 0.6514], ["P", 0.6848, 0.4248, 0.8897], ["P", 0.3016, 0.3606, 0.8723], ["O", 0.6476, 0.3133, 0.9643], ["P", 0.1564, 0.9304, 0.8851], ["O", 0.6684, 0.8722, 0.65], ["O", 0.5594, 0.5766, 0.7521], ["O", 0.7073, 0.5726, 0.8801], ["N", 0.9076, 0.4282, 0.7769], ["P", 0.8594, 0.1595, 0.9265], ["N", 0.9588, 0.6438, 0.6945], ["O", 0.5796, 0.9949, 0.8496], ["O", 0.83, 0.6847, 0.6508], ["O", 0.2317, 0.2653, 0.8994], ["O", 0.9713, 0.4312, 0.8605], ["P", 0.8663, 0.7218, 0.6867], ["O", 0.4106, 0.3372, 0.856], ["P", 0.6675, 0.0112, 0.6646], ["O", 0.7099, 0.0931, 0.9117], ["O", 0.6768, 0.0245, 0.6965], ["N", 0.5005, 0.463, 0.6527], ["Hf", 0.3179, 0.619, 0.9179], ["O", 0.7694, 0.5449, 0.8252], ["Hf", 0.0004, 0.656, 0.9355], ["O", 0.7945, 0.1435, 0.6468], ["O", 0.5135, 0.3126, 0.6948], ["O", 0.6758, 0.8166, 0.9663], ["O", 0.6396, 0.6973, 0.9186], ["O", 0.1152, 0.0902, 0.7489], ["Hf", 0.5591, 0.3342, 0.8212], ["O", 0.4947, 0.0119, 0.9624], ["P", 0.8234, 0.945, 0.826], ["O", 0.9621, 0.1889, 0.6882], ["O", 0.6833, 0.148, 0.7675], ["O", 0.1746, 0.1458, 0.8134], ["O", 0.91, 0.8757, 0.8142], ["Hf", 0.4881, 0.1709, 0.9394], ["O", 0.1854, 0.8587, 0.7861], ["O", 0.3694, 0.1804, 0.6485], ["O", 0.1125, 0.3224, 0.735], ["O", 0.9345, 0.0761, 0.9197], ["P", 0.6614, 0.6798, 0.9504], ["Hf", 0.8549, 0.7278, 0.8522], ["N", 0.357, 0.3412, 0.7409], ["P", 0.4217, 0.4611, 0.7677], ["O", 0.9599, 0.3094, 0.9105], ["Hf", 0.9471, 0.5221, 0.8209], ["P", 0.243, 0.7539, 0.7819], ["O", 0.7246, 0.9585, 0.8037], ["O", 0.35, 0.6669, 0.649], ["O", 0.1633, 0.3144, 0.9621], ["O", 0.4044, 0.8383, 0.7905], ["P", 0.5066, 0.3212, 0.6613], ["O", 0.2074, 0.6785, 0.7517], ["P", 0.1874, 0.2266, 0.7326], ["Hf", 0.5724, 0.0255, 0.8056], ["N", 0.1142, 0.5819, 0.9085], ["P", 0.7437, 0.302, 0.7795], ["O", 0.9955, 0.5116, 0.6485], ["Hf", 0.1552, 0.1488, 0.938], ["Hf", 0.6278, 0.9183, 0.8822], ["O", 0.2349, 0.0242, 0.9125], ["P", 0.3411, 0.6836, 0.6842], ["O", 0.0146, 0.9951, 0.9652], ["O", 0.3196, 0.5195, 0.7749], ["O", 0.6425, 0.3195, 0.6475], ["O", 0.0209, 0.7878, 0.897], ["O", 0.8411, 0.1768, 0.9605], ["N", 0.7508, 0.8576, 0.8563], ["O", 0.6315, 0.3511, 0.7765], ["O", 0.9319, 0.8757, 0.693], ["N", 0.8392, 0.4677, 0.9066], ["O", 0.724, 0.2658, 0.8153], ["P", 0.9705, 0.4496, 0.8943], ["O", 0.9802, 0.5084, 0.9645], ["O", 0.4402, 0.8038, 0.9018], ["O", 0.716, 0.6274, 0.7008], ["O", 0.1671, 0.32, 0.6501], ["O", 0.529, 0.0044, 0.6486], ["O", 0.2658, 0.9196, 0.8647], ["O", 0.0717, 0.3103, 0.7994], ["O", 0.1386, 0.808, 0.9628], ["P", 0.0939, 0.2224, 0.8224], ["N", 0.3355, 0.1791, 0.9624], ["O", 0.4043, 0.83, 0.6952], ["O", 0.1711, 0.3264, 0.8498], ["O", 0.532, 0.539, 0.9643], ["O", 0.5593, 0.3477, 0.9118], ["O", 0.0319, 0.732, 0.8354], ["O", 0.0396, 0.0542, 0.6503], ["O", 0.3534, 0.5153, 0.8831], ["O", 0.3309, 0.6536, 0.9618], ["O", 0.1596, 0.6204, 0.8039], ["Hf", 0.1131, 0.4585, 0.7637], ["O", 0.1681, 0.6005, 0.6884], ["O", 0.4219, 0.1045, 0.8162], ["P", 0.079, 0.1865, 0.6726], ["P", 0.0632, 0.6402, 0.6718], ["O", 0.9404, 0.1115, 0.8355], ["O", 0.2022, 0.2078, 0.6959], ["O", 0.3821, 0.5786, 0.6981], ["O", 0.4503, 0.4136, 0.7983], ["Hf", 0.5114, 0.4988, 0.7083], ["Hf", 0.1992, 0.9705, 0.8233], ["O", 0.0824, 0.9858, 0.8634], ["O", 0.8031, 0.6696, 0.9613], ["O", 0.6535, 0.324, 0.8635]]}, "definitions": "The barrier for holes is the channel's valence edge less the insulator's, and that for electrons is the insulator's conduction edge less the channel's. By our own rule, the glass's valence edge passes over one filled level for every 20 anions, which in oxides usually puts it 0.2 to 0.7 eV under the highest, and with nitrogen can put it further. Its conduction edge passes over up to as many empty levels that are spread over fewer than ten atoms.", "run_times": ["r²SCAN and HSE06 on the channel's crystal (8 atoms): 8 s on 16 vCPUs (Intel Xeon).", "melt, quench and vibrations of the glass with PET-MAD, 6 runs (112 atoms): 1,265 to 1,587 s each on 4 vCPUs (AMD EPYC, Intel Xeon).", "r²SCAN relaxation of the glass in the DFT code, 5 runs (112 atoms): 428 to 1,208 s each on 16 vCPUs (Intel Xeon).", "levels of the glass in the DFT code, once with HSE06 and twice with dielectric-dependent PBE0, 5 runs (112 atoms): 635 to 1,369 s each on 16 vCPUs (Intel Xeon).", "r²SCAN relaxation of the glass in the DFT code, with no result: 1,023 s on 16 vCPUs (Intel Xeon).", "melt and quench of the insulator on the channel with PET-MAD, 10 runs (275 atoms): 867 to 1,496 s each on 16 vCPUs (AMD EPYC, Intel Xeon).", "r²SCAN relaxation of the stack in the DFT code, 10 runs (371 atoms): 258 to 709 s each on 16 vCPUs (Intel Xeon)."]}